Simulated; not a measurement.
{"formula": "CoRh6Ga", "space_group": "C2/m", "property": "Bader charges", "method": {"name": "r²SCAN, with Bader's analysis of the density", "program": "our DFT code", "known_error": "In our tests on over 100 crystals, our DFT code's and VASP's mean charges of an element differed by 0.01 e in the median, and by about 0.3 e at most, in perchlorates, where our DFT code's match a calculation with all the electrons."}, "notes": ["Sites are numbered by element in the order of the structure's list, and are given only where an element's atoms differ by 0.05 e or more.", "A Bader charge is not an oxidation state: in a salt it's usually smaller, and in an alloy it also counts how the atoms share the space.", "Our own script averages the atoms' charges, and gives any maximum of the density on a bond between two like atoms of a non-metal or metalloid to those atoms.", "Electrons between the atoms, as in an electride, count as an atom's unless the density has a maximum there.", "The remaining notes are on the crystal's structure and ground state.", "r²SCAN puts the magnetic metals Cr, Fe and Co too low in energy beside many of their compounds, so one that has been made can seem unstable, most of all where that element is among its competing phases.", "r²SCAN can give a metal moments that are too large, or that the real one lacks, and can choose the wrong order."], "structure": {"cell": {"a": 8.367, "b": 3.805, "c": 7.609, "beta": 117.11}, "sites": [["Co", "2a", 0, 0, 0], ["Rh", "4i", 0.2511, 0, 0.8766], ["Rh", "4i", 0.2492, 0, 0.3733], ["Rh", "4i", 0.5004, 0, 0.7536], ["Ga", "2c", 0, 0, 0.5]], "relaxed_in": "r²SCAN", "starting_structure": "a calculated one from the Alexandria database"}, "values": {"mean_charges_e": {"Co": 0.47, "Rh": -0.19, "Ga": 0.65}, "charges_of_unlike_sites_e": {"Rh1": -0.18, "Rh2": -0.23, "Rh3": -0.15}, "mean_basin_volumes_Å3": {"Co": 10.3, "Rh": 14.5, "Ga": 10.8}}, "ground_state": {"method": "r²SCAN", "program": "our DFT code", "energy_above_hull_meV_per_atom": 32, "magnetic_order": "antiferromagnetic"}, "run_times": {"this_property": ["Our DFT code, r²SCAN single point with Bader charges (16 atoms, 480 k-points, spin-polarised): 89 s on 16 vCPUs (Intel Xeon)."]}}